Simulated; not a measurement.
{"formula": "Sc2Cu3", "space_group": "Cmce", "property": "electric field gradients and quadrupole couplings", "method": {"name": "r²SCAN", "program": "dft", "known_error": "In our tests on 74 crystals, 83 quadrupole couplings of various elements lay typically 10% from the measured ones, and within 25% four times in five, though small ones can be far off."}, "notes": ["The gradients are for atoms at rest. Vzz is the tensor's principal value of largest size. A coupling is the size of eQVzz/h, for the isotope's tabulated quadrupole moment Q (Stone, IAEA, INDC(NDS)-0833, 2021). A site's number counts its element's sites in the structure's order."], "caution": "Some of these results are doubtful; see the notes after them.", "structure": {"cell": {"a": 4.979, "b": 8.741, "c": 7.487}, "sites": [["Sc", "8f", 0, 0.1584, 0.4034], ["Cu", "4a", 0, 0, 0], ["Cu", "8e", 0.25, 0.3998, 0.25]], "relaxed_in": "r²SCAN", "starting_structure": "a calculated one from the Alexandria database"}, "values": {"sites": {"Sc": {"Vzz_1e21_V_per_m2": -1.41, "asymmetry": 0.33, "isotope": "45Sc", "quadrupole_coupling_size_MHz": 7.48, "highest_NQR_line_MHz": 1.59}, "Cu1": {"Vzz_1e21_V_per_m2": 4.07, "asymmetry": 0.76, "Vzz_axis": "at 89° to its shortest bond (to Cu)", "isotope": "63Cu", "quadrupole_coupling_size_MHz": 21.7, "highest_NQR_line_MHz": 11.8}, "Cu2": {"Vzz_1e21_V_per_m2": 5.56, "asymmetry": 0.66, "Vzz_axis": "along b", "isotope": "63Cu", "quadrupole_coupling_size_MHz": 29.6, "highest_NQR_line_MHz": 15.8}}}, "ground_state": {"method": "r²SCAN", "program": "dft", "energy_above_hull_meV_per_atom": 63, "magnetic_order": "none"}, "notes_on_the_results": {"notes": ["By Löwdin's projections, Cu1's d orbitals hold 9.72 electrons, and dxy + dx²−y² − (dxz + dyz)/2 − dz² is −0.03, with z along the axis of Vzz; Cu2's d orbitals hold 9.70 electrons, and dxy + dx²−y² − (dxz + dyz)/2 − dz² is +0.01, with z along the axis of Vzz. These counts move charge from anions to cations, so they compare only between sites with like neighbours, and to about 0.03 electron. A positive imbalance makes Vzz more positive, but uneven p orbitals, which aren't counted, often outweigh it.", "At Sc, a coarser mesh of k-points may change the gradient by up to a quarter, or by 0.04 × 10²¹ V/m² where it is small."]}, "run_times": {"this_property": ["r²SCAN single point with electric field gradients, 2 runs (10 atoms): 23 s (1,200 k-points) and 26 s (2,592 k-points) on 16 vCPUs.", "r²SCAN single point (10 atoms, 600 k-points): 62 s on 4 vCPUs (Intel Xeon).", "Together these used 17 vCPU-minutes."]}}